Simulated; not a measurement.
{"step": "SiCl3I* → SiCl3* + I*", "face": "Mo₃Si(110)", "about": "Part of a network of reactions for the thermal atomic layer deposition of Mo3Si on itself. The slab was cut from the crystal at rev-vdW-DF2's lattice (a = 4.891 Å), and is 6.7 Å thick, with its lowest 44% of atoms held and Si outermost. In rev-vdW-DF2 it had the lowest surface energy of 15 endings of 5 low-index faces that aren't polar, each in its smallest cell, at chemical potentials midway between those of the film's equilibria with its two neighbouring solids. In rev-vdW-DF2's tests of this slab with Cl, CO and an adatom, a finer k-mesh than the energies' moved an energy of adsorption by up to 0.008 eV (0.5%), a wider cell (where the site was the same) by 0.005 eV (0.3%), and more held layers by 0.05 eV (3.1%), where the percentages are of those energies' mean size.", "method": "Plane-wave PAW DFT in our DFT code. rev-vdW-DF2 made the structures and vibrations, from starts that learned potentials proposed, and r²SCAN+rVV10, optB88-vdW and RPBE are single points on those structures. optB88-vdW is close kin to rev-vdW-DF2, so their agreement shows little, and RPBE has no dispersion, so it binds large fragments too weakly. A star marks what is adsorbed. Each fragment is alone in its cell on a clean face, where a film that grows is crowded and rough. Energies are electronic, with no zero-point energy unless they say so. The slab is Mo48Si24, with its lowest 32 atoms held, in a cell of 1.35 nm² by 25 Å, with a dipole correction. Its k-mesh is 2×2 shifted for structures and 3×3 shifted for energies, which are extrapolated from a Gaussian smearing of 0.2 eV. Each energy had a search for lower electronic states. rev-vdW-DF2's also tested for a magnet, and the other methods have spin only where it found one. Wavenumbers are with the slab held still, so by the reduced mass the stretch of a bond to one of its atoms is too low, by up to about half where that atom is much the lighter. Reactants and products are each at their lowest found, and apart, from runs that aren't among those timed here. For a metal complex that any cycle doses, a whole silane, H2, O2, O3 and N2O, that is only among the forms in which it lands from the gas. Free molecules and solids were relaxed in rev-vdW-DF2 too, in cells and meshes of their own, and each method has one cutoff for them and the slab. Atoms count as bonded within 1.22 times the sum of their covalent radii plus 0.1 Å, and hollows of different stacking aren't told apart.", "search": "The learned potential PET-MAD began 18 scans and 40 guesses with the bonds half made, and refined the lowest, which it also tried at 24 other places. Another learned potential climbed from 32 copies of the lowest tops. DFT tried 3 of the lowest paths, and a lower one may exist. Moves between sites and conformers are taken to be faster than the step. One calculator jumped between all these structures, which is the likely cause of any warning on its trajectory's energy.", "known_errors": ["Against 15 barriers of small molecules on Ru, Rh, Ir and NiAl, derived from measurements (three are those of functionals that match molecular beams, one of them RPBE), the mean absolute error was 0.41 eV (46% of the mean size) in rev-vdW-DF2, 0.50 (55%) in r²SCAN+rVV10, 0.35 (39%) in optB88-vdW and 0.16 (18%) in RPBE. On average rev-vdW-DF2 put the 7 from the gas 0.56 eV (77%) too low, the 5 splittings on the surface 0.29 eV (31%) too low and the 3 recombinations 0.28 eV (22%) too high. In rev-vdW-DF2, 29 differences between them of over 0.2 eV (0.87 on average) were 58% off, and 86% had the right sign. So rev-vdW-DF2 missed our pass mark (0.2 eV and 25%, with differences under 50% off and 85% right in sign). RPBE met it. Trends between faces are barely tested. No measured case had a halogen, a precursor or a large ligand, or was on Mo or a silicide.", "A random 162 steps were searched again on PET-MAD alone, about three times as hard and from another seed. In rev-vdW-DF2 its top was over 0.1 eV lower (about 14% of a typical barrier) in 24, and that much higher in 11. Only 10 of the lower ones were converged saddles that lead to the products, and those were at most 0.5 eV lower.", "As a test of the program alone, VASP made r²SCAN+rVV10 single points on the same structures for 1099 steps of smaller fragments without spin. Its barriers differed from our DFT code's by a mean 0.004 eV (0.6% of their mean size), and by at most 0.03."], "outcome": "The top is a saddle that was converged on DFT's forces, with a negative curvature along its mode. DFT relaxations from its two sides gave the structures before and after it. Those could stop at 0.05 eV/Å, so either may be a shelf and no true minimum. It's the highest point of a path of several stages, not all of which DFT followed. The reactants are still whole on both sides of this saddle, so it only changes how they're bound. ", "top_above_the_reactants_eV": {"rev-vdW-DF2": 0.09, "r²SCAN+rVV10": 0.19, "optB88-vdW": 0.12, "RPBE": 0.3, "range": "0.21 eV, 120% of their mean size (0.10 eV without RPBE)"}, "top_above_the_free_molecule_eV": {"rev-vdW-DF2": -0.63, "r²SCAN+rVV10": -0.55, "optB88-vdW": -0.67, "RPBE": 0.54, "range": "1.21 eV, 203% of their mean size (0.12 eV without RPBE)", "signs": "differ, but only by RPBE's"}, "reaction_energy_eV": {"rev-vdW-DF2": -1.45, "r²SCAN+rVV10": -1.33, "optB88-vdW": -1.41, "RPBE": -1.18, "range": "0.27 eV, 20% of their mean size (0.12 eV without RPBE)", "signs": "agree"}, "rates": {"about": "By transition-state theory, at kT/h over the highest in free energy of the top and the two sides, with no tunnelling, diffusion or count of equivalent paths. Where two fragments meet, a constant is per site, and is to be multiplied by both coverages. The adsorbate's atoms vibrate harmonically on a rigid slab, with imaginary modes and those under 50 cm⁻¹ raised to that, which understates the entropy of what is loosely bound.", "°C": [200, 300, 400], "forward": {"rev-vdW-DF2_zero_point_change_to_the_top_eV": -0.02, "rev-vdW-DF2_prefactor_over_the_top_at_300_°C_per_s": "1.9e+12", "log10_rate_constant_per_s": {"rev-vdW-DF2": [11.5, 11.7, 11.8], "r²SCAN+rVV10": [10.5, 10.8, 11.1], "optB88-vdW": [11.2, 11.4, 11.6], "RPBE": [9.3, 9.8, 10.2], "range": [2.2, 1.9, 1.6], "range_without_RPBE": [1.0, 0.9, 0.7]}}, "backward": {"rev-vdW-DF2_zero_point_change_to_the_top_eV": 0.0, "rev-vdW-DF2_prefactor_over_the_top_at_300_°C_per_s": "2.9e+12", "log10_rate_constant_per_s": {"rev-vdW-DF2": [-3.9, -1.0, 1.0], "r²SCAN+rVV10": [-3.7, -0.9, 1.1], "optB88-vdW": [-3.8, -1.0, 1.0], "RPBE": [-3.3, -0.5, 1.4], "range": [0.6, 0.5, 0.4], "range_without_RPBE": [0.2, 0.1, 0.1]}}, "from_the_gas": {"about": "Of an ideal gas that is trapped at every collision, and then either leaves or takes this step, on 15 sites a nm².", "collisions_per_site_and_s_at_10_Pa": [5000.0, 4500.0, 4200.0], "log10_chance_per_collision": {"rev-vdW-DF2": [0.0, -0.1, -0.2], "r²SCAN+rVV10": [0.0, -0.2, -0.5], "optB88-vdW": [0.0, 0.0, -0.1], "RPBE": [-10.6, -9.4, -8.5], "range": [10.6, 9.4, 8.4], "range_without_RPBE": [0.0, 0.2, 0.4]}}}, "in_rev-vdW-DF2": {"apart": {"SiCl3I*": "I to 1 Mo", "SiCl3*": "Si to 1 Mo; Cl to 1 Mo", "I*": "I to 1 Mo and 1 Si"}, "along_the_path": {"before": {"eV_against_the_top_on_the_structures_mesh": -0.09, "parting_Si2–I5_Å": 2.5, "bonded": "I to 1 Mo"}, "top": {"eV_against_the_top_on_the_structures_mesh": 0.0, "parting_Si2–I5_Å": 2.61, "bonded": "Cl to 1 Mo; I to 1 Mo"}, "after": {"eV_against_the_top_on_the_structures_mesh": -1.14, "parting_Si2–I5_Å": 2.85, "bonded": "Si to 1 Si; Cl to 1 Mo (×2); I to 1 Mo"}}, "at_the_top": {"bonds_to_the_slab_Å": {"Cl4–Mo(s)": [2.8], "I5–Mo(s)": [2.84]}, "own_bonds_Å": {"Cl1–Si2": 2.07, "Si2–Cl3": 2.08, "Si2–Cl4": 2.12, "Si2–I5": 2.61}, "bader_charge_e": -0.21, "bader_charges_e": {"Cl1": -0.71, "Si2": 2.14, "Cl3": -0.71, "Cl4": -0.71, "I5": -0.21}, "work_function_eV": {"clean": 4.7, "with_it": 4.69}, "d_band_centre_of_the_bonded_atoms_when_clean_eV": -0.28, "largest_move_of_a_slab_atom_Å": 0.1, "wavenumbers_cm-1": "68i 32 38 46 60 75 91 114 120 148 183 239 414 496 515", "structure_Å": "Cl1 0.00 0.00 5.07; Si2 0.54 0.10 3.08; Cl3 2.61 -0.08 3.12; Cl4 -0.33 -1.66 2.28; I5 -0.87 2.15 2.28; Mo(s) -0.15 -1.38 -0.50; Mo(s) -0.99 1.67 -0.51"}}, "notes": ["SiCl3I* is taken as it lands from the gas, with no full bond from its Si to the slab. A form with one may be much lower, and may be the one in which it lands on another face.", "In RPBE the reactant lies above the free molecule at this structure, so that method's rates here mean little."], "run_times": ["a search for a fragment's poses with the learned potential PET-MAD (77 atoms): 646 s on 16 vCPUs (AMD EPYC).", "a search for a step's saddles with the learned potential PET-MAD (77 atoms): 1,082 s on 16 vCPUs (AMD EPYC).", "rev-vdW-DF2 search for a saddle and its ends in our DFT code, with the learned potential PET-MAD choosing the steps, 2 runs (77 atoms): 699 to 4,206 s each on 16 vCPUs (AMD EPYC).", "rev-vdW-DF2 relaxation of a slab in our DFT code (72 atoms): 31 s on 16 vCPUs (AMD EPYC).", "rev-vdW-DF2 single point on a slab in our DFT code, with a search for lower electronic states, 3 runs (72 to 77 atoms): 15 to 376 s each on 16 vCPUs (AMD EPYC).", "r²SCAN+rVV10 single point on a slab in our DFT code, with a search for lower electronic states, 2 runs (72 to 77 atoms): 108 to 185 s each on 16 vCPUs (AMD EPYC).", "optB88-vdW single point on a slab in our DFT code, with a search for lower electronic states, 2 runs (72 to 77 atoms): 43 to 86 s each on 16 vCPUs (AMD EPYC).", "RPBE single point on a slab in our DFT code, with a search for lower electronic states, 2 runs (72 to 77 atoms): 35 to 73 s each on 16 vCPUs (AMD EPYC).", "searches for saddles and their ends with a learned potential, and not DFT (77 atoms): 23 s on one shared H100.", "rev-vdW-DF2 force constants of an adsorbate by finite differences in our DFT code (77 atoms): 728 s on 16 vCPUs (AMD EPYC)."]}